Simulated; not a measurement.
{"formula": "KIn2AcBr6", "space_group": "R3", "property": "electric field gradients and quadrupole couplings", "method": {"name": "r²SCAN+rVV10", "program": "dft", "known_error": "In our tests on 74 crystals, 83 quadrupole couplings of various elements lay typically 10% from the measured ones, and within 25% four times in five, though small ones can be far off."}, "notes": ["The gradients are for atoms at rest. Vzz is the tensor's principal value of largest size. A coupling is the size of eQVzz/h, for the isotope's tabulated quadrupole moment Q (Stone, IAEA, INDC(NDS)-0833, 2021). A site's number counts its element's sites in the structure's order.", "Spin–orbit coupling is left out, which can move the gradients at and beside In. In our tests it moved some heavy elements' by next to nothing, and Bi's in Bi₂Se₃ by over half.", "We haven't compared a gradient at Ac with measurement, so the known error doesn't cover it.", "The remaining notes are on the crystal's structure and ground state.", "The gap of a halide in r²SCAN+rVV10 is typically 25 to 35% too narrow, by our tests."], "caution": "Some of these results are doubtful; see the notes after them.", "structure": {"cell": {"a": 8.392, "c": 18.939}, "sites": [["K", "3a", 0, 0, 0], ["In", "3a", 0, 0, 0.2292], ["In", "3a", 0, 0, 0.7436], ["Ac", "3a", 0, 0, 0.5176], ["Br", "9b", 0.0199, 0.4016, 0.7819], ["Br", "9b", 0.0008, 0.73, 0.6252]], "relaxed_in": "r²SCAN+rVV10", "starting_structure": "a calculated one from the Alexandria database"}, "values": {"sites": {"K": {"Vzz_1e21_V_per_m2": 1.35, "asymmetry": 0.0, "isotope": "39K", "quadrupole_coupling_size_MHz": 1.97, "highest_NQR_line_MHz": 0.985}, "In1": {"Vzz_1e21_V_per_m2": 0.35, "asymmetry": 0.0, "isotope": "115In", "quadrupole_coupling_size_MHz": 6.51, "highest_NQR_line_MHz": 1.09}, "In2": {"Vzz_1e21_V_per_m2": -1.51, "asymmetry": 0.0, "isotope": "115In", "quadrupole_coupling_size_MHz": 28.1, "highest_NQR_line_MHz": 4.68}, "Ac": {"Vzz_1e21_V_per_m2": 8.77, "asymmetry": 0.0}, "Br1": {"Vzz_1e21_V_per_m2": -4.22, "asymmetry": 0.76, "Vzz_axis": "at 81° to its shortest bond (to Ac)", "isotope": "79Br", "quadrupole_coupling_size_MHz": 31.5, "highest_NQR_line_MHz": 17.2}, "Br2": {"Vzz_1e21_V_per_m2": -5.54, "asymmetry": 0.95, "Vzz_axis": "at right angles to c", "isotope": "79Br", "quadrupole_coupling_size_MHz": 41.3, "highest_NQR_line_MHz": 23.6}}}, "ground_state": {"method": "r²SCAN+rVV10", "program": "dft", "energy_above_hull_meV_per_atom": 96, "magnetic_order": "none"}, "notes_on_the_results": {"notes": ["By Löwdin's projections, Br1's p orbital along the axis of Vzz holds 1.85 electrons, and the two across it 1.78 each on average; Br2's p orbital along the axis of Vzz holds 1.85 electrons, and the two across it 1.78 each on average. These counts move charge from anions to cations, so they compare only between sites with like neighbours, and to about 0.03 electron. In our tests an imbalance of under 0.2 electron followed the gradient poorly.", "Where the asymmetry is near 1, Vzz's sign and axis say little.", "The remaining notes are on the crystal's structure and ground state.", "The crystal's relaxation moved far from the starting structure."]}, "run_times": {"this_property": ["r²SCAN+rVV10 single point with electric field gradients (10 atoms, 98 k-points): 57 s on 4 vCPUs (Intel Xeon).", "r²SCAN+rVV10 single point (10 atoms, 98 k-points): 34 s on 4 vCPUs (Intel Xeon).", "Together these used 6.1 vCPU-minutes."]}}